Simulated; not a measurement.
{"formula": "Ra2InRuO6", "space_group": "Fm-3m", "property": "refractive index and optical absorption", "method": {"name": "r²SCAN by independent particles, moved to HSE06's gap, without excitons, local fields, phonons or spin–orbit coupling", "program": "dft", "known_error": "We have no test on magnets, and in our tests on 54 other crystals with direct gaps over 1.2 eV, it missed the refractive index measured below the gap by 3% on average."}, "notes": ["In a magnet one shift for all transitions is crude, and those within an ion's own shell, which colour many such crystals, are missing. Its magnetic order, with its orbitals, has less symmetry than the given structure, and so adds to any difference between polarisations. Domains, or warmth, would average that part out.", "Spin–orbit coupling, which is left out, may change the gap and this spectrum.", "The onsets share the error of HSE06's gap. In our one test on a magnet of a 4d or 5d metal HSE06's gap was about 2 eV wider than the measured one, and in 44 magnetic insulators of 3d metals it missed by 0.7 eV on average.", "The remaining notes are on the crystal's structure and ground state.", "Nearly all the compounds of Ra from which the hull is built are copies of like elements' compounds, so a missing competing phase is likelier than usual.", "The magnetic orders were compared without spin–orbit coupling, which is strong on Ru, and can change which is lowest.", "r²SCAN can choose the wrong magnetic order, or give one to a crystal that really has none."], "caution": "Some of these results are doubtful; see the notes after them.", "structure": {"cell": {"a": 8.313}, "sites": [["Ra", "8c", 0.25, 0.25, 0.25], ["In", "4a", 0, 0, 0], ["Ru", "4b", 0.5, 0.5, 0.5], ["O", "24e", 0.2621, 0, 0]], "relaxed_in": "r²SCAN", "starting_structure": "a guess, made by putting other elements into another crystal's structure, with its cell estimated from like compounds, by learned potentials and a fit to DFT's volumes"}, "values": {"refractive_index_at_long_wavelengths": 2.35, "electronic_permittivity": 5.51, "refractive_index_at_589_nm": 2.51, "abbe_number": null, "onset_of_direct_absorption_at_1_per_μm_eV": 2.74, "onset_above_band_gap_eV": 0.25, "onset_of_direct_absorption_at_10_per_μm_eV": 2.92, "direct_absorption_at_589_nm_per_μm": 0, "efficiency_of_an_ideal_solar_cell_0.5_μm_thick_by_direct_absorption_percent": 8.5}, "ground_state": {"method": "r²SCAN", "program": "dft", "energy_above_hull_meV_per_atom": 0, "magnetic_order": "antiferromagnetic"}, "notes_on_the_results": {"notes": ["Every transition is moved up by 1.18 eV, which makes the least direct gap 2.48 eV, as in HSE06. That is also its band gap.", "The transition across r²SCAN's least direct gap is forbidden or nearly so: its Kane energy 2|p|²/m is under 0.01 eV. The first transition at that point whose mean Kane energy is 1 eV or more lies 1.59 eV higher.", "The polarisations' onsets lie close together: their spread, from where one reaches 1 per μm to where all do, is 0.04 eV.", "Up to 9 eV, the mean ε₂, smoothed by 0.1 eV, has peaks of 3.2 at 3.0 eV, 7.1 at 4.3 eV and 4.9 at 6.5 eV.", "The mean index rises by 0.2156 from 656 to 486 nm, for an Abbe number of 7.0, which doesn't count, since the crystal absorbs at or near those wavelengths.", "Sunlight (AM1.5G) offers 6.4 mA/cm² above the band gap of 2.48 eV, of which a film 500 nm thick on a mirror, with no reflection at its front, absorbs 4.2. With only the radiative loss of a perfect absorber with that gap, a film's efficiency would be 8.5%.", "The order of its spins splits polarisations that the given structure makes alike, so the spread of the onsets is unsure, and the birefringence may owe something to that order.", "The remaining notes are on the crystal's structure and ground state.", "Without a U, the gap in r²SCAN of a compound with moments on an open d shell can be several times too narrow."]}, "run_times": {"this_property": ["HSE06 single point with band energies (20 atoms, 3×3×3 k-mesh, bands at 7 k-points, spin-polarised): 51 s on 32 vCPUs (Intel Xeon).", "r²SCAN single point with independent-particle optics, 2 runs (20 atoms, 150 k-points, spin-polarised): 22 s (1 k-point for the optics, 57 empty bands) and 9.5 min (92 empty bands, k·p interpolation between the k-points) on 16 vCPUs (Intel Xeon).", "Together these used 3.1 vCPU-hours."]}}